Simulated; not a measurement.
{"formula": "BaMgSb2", "space_group": "P4/nmm", "property": "electric field gradients and quadrupole couplings", "method": {"name": "r²SCAN+rVV10", "program": "dft", "known_error": "These runs use's own PAW data, which differ from the ground state's."}, "notes": ["The gradients are for atoms at rest. Vzz is the tensor's principal value of largest size. A coupling is the size of eQVzz/h, for the isotope's tabulated quadrupole moment Q (Stone, IAEA, INDC(NDS)-0833, 2021). A site's number counts its element's sites in the structure's order.", "Spin–orbit coupling is left out, which can move the gradients at and beside Sb. In our tests it moved some heavy elements' by next to nothing, and Bi's in Bi₂Se₃ by over half."], "caution": "Some of these results are doubtful; see the notes after them.", "values": {"sites": {"Ba": {"Vzz_1e21_V_per_m2": -0.43, "asymmetry": 0.0, "isotope": "137Ba", "quadrupole_coupling_size_MHz": 2.44, "highest_NQR_line_MHz": 1.22}, "Mg": {"Vzz_1e21_V_per_m2": 0.02}, "Sb1": {"Vzz_1e21_V_per_m2": -57.0, "asymmetry": 0.0, "Vzz_axis": "along c", "isotope": "121Sb", "quadrupole_coupling_size_MHz": 749, "highest_NQR_line_MHz": 225}, "Sb2": {"Vzz_1e21_V_per_m2": 3.55, "asymmetry": 0.0, "Vzz_axis": "along c", "isotope": "121Sb", "quadrupole_coupling_size_MHz": 46.6, "highest_NQR_line_MHz": 14.0}}}, "structure": {"origin_choice": 2, "cell": {"a": 4.537, "c": 12.456}, "sites": [["Ba", "2c", 0.25, 0.25, 0.2772], ["Mg", "2a", 0.75, 0.25, 0], ["Sb", "2b", 0.75, 0.25, 0.5], ["Sb", "2c", 0.25, 0.25, 0.8592]], "relaxed_in": "r²SCAN+rVV10", "starting_structure": "a calculated one from the Alexandria database"}, "ground_state": {"method": "r²SCAN+rVV10", "program": "dft", "energy_above_hull_meV_per_atom": null, "magnetic_order": "none"}, "notes_on_the_results": {"notes": ["By Löwdin's projections in the DFT code, Sb1's p orbital along the axis of Vzz holds 1.49 electrons, and the two across it 0.96 each on average; Sb2's p orbital along the axis of Vzz holds 1.52 electrons, and the two across it 1.51 each on average. These counts move charge from anions to cations, so they compare only between sites with like neighbours, and to about 0.03 electron. In our tests such counts followed large changes of a gradient, but not always those of about 10%.", "At Ba and Mg, a coarser mesh of k-points may change the gradient by up to a quarter, or by 0.04 × 10²¹ V/m² where it is small.", "At Mg the asymmetry comes out as 0.00, and 25Mg's coupling and highest NQR line as 0.084 and 0.025 MHz. Only Vzz is given as a value, and it shows only that the gradient is near zero, since in a metal so small a one may be mostly the k-mesh's noise.", "The remaining notes are on the crystal's structure and ground state.", "The ground state's bands, in r²SCAN+rVV10, touch or overlap only slightly, and that functional can close a real gap.", "We don't give the energy above the hull, which is in doubt."]}, "run_times": {"this_property": ["r²SCAN+rVV10 single point with electric field gradients (8 atoms, 1,568 k-points): 47 s on 4 vCPUs (Intel Xeon).", "r²SCAN+rVV10 single point with electric field gradients on a coarser k-mesh as a check (8 atoms, 726 k-points): 84 s on 4 vCPUs (Intel Xeon).", "r²SCAN+rVV10 single point (8 atoms, 144 k-points): 26 s on 4 vCPUs (Intel Xeon).", "Together these used 10 vCPU-minutes."]}}